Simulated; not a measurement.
{"material": "Fddd TiGe₂(010) on Fm-3m ZrB₁₂(111)", "family": "joints between two conductors", "design": {"substrate": "ZrB12", "film": "TiGe2", "fit": 1}, "method": "One abrupt interface between two stoichiometric slabs in vacuum, at 0 K, with the film strained to the substrate. Each crystal was relaxed beforehand in r²SCAN+rVV10 in VASP. The learned potential PET-MAD ranked its faces and endings, and with D3 chose the arrangement, and but for a ferromagnet set the film's thinning and inner displacements and each slab's far face, which DFT holds as they are. r²SCAN+rVV10 in our DFT code (PAW, 480 eV, dipole correction) relaxed up to 6 Å on each side of the interface, and the same atoms of each slab alone, for up to three pairs of endings. The values are those of the pair with the highest work of separation less what its two cuts cost in the potential.", "check_against_measurements": {"summary": "The works were compared with published values for 30 pairs. The 6 pairs of solid elements, whose values rest on estimated surface energies, were 0.27 J/m² off (root mean square), but the 24 of a metal on a carbide, nitride or boride, mostly measured as liquid drops and then raised by 28% (the median by which the solid metals' calculated surface energies exceed their liquids' measured surface tensions), were 1.3 J/m² too high on average, and their differences hardly beat predicting none (1.15 against 1.26 J/m²). The work functions of 41 faces, nearly all of elements, were 0.31 eV off, and 0.11 eV too low on average. Works between other compounds, and the distance, are unchecked. About a fifth of the library was added after this comparison: most of its magnets, ordered alloys and semimetals, every crystal of over 24 atoms, and those with Pr, Nd or a noble gas.", "properties": {"work of separation": {"bar": "missed, with an error in a change of 1.18 J/m², against a bar of 0.45 and 1.44 for predicting no change", "least_change_taken_as_resolved": "1.45 J/m²"}, "contact potential": {"bar": "missed, with an error in a change of 0.41 eV, against a bar of 0.30 and 0.82 for predicting no change", "least_change_taken_as_resolved": "0.45 eV"}}}, "known_limit": "Where a line on other endings gives only their values, their warnings weren't printed. Such an ending may have a field, charge in its bands, next to no gap or rearranged atoms, as about half of those in a test of junctions did.", "warnings": ["Nothing tests whether the two crystals would react, or whether this interface could be grown. Other faces, endings or oxygen contents can give very different values."], "substrate": {"formula": "ZrB12", "space_group": "Fm-3m", "lattice_lengths_A": [7.388, 7.388, 7.388], "face": "(111)", "cells_in_the_ending": 1, "outer_planes_before_relaxing": "B₆, B₃ at 1.4 Å, Zr at 2.1 Å, B₃ at 2.8 Å", "bare_work_function_eV": 6.09}, "film": {"formula": "TiGe2", "space_group": "Fddd", "lattice_lengths_A": [5.016, 8.589, 8.74], "face": "(010)", "cells_in_the_ending": 1, "outer_planes_before_relaxing": "Ge, Ti at 0.7 Å, Ge at 1.4 Å, Ge at 2.1 Å", "bare_work_function_eV": 4.63}, "fit": "1 cell of TiGe₂(010) on 1 of ZrB₁₂(111), with [10-1] along [10-1], in 23.6 Å² and 57 atoms; the film is strained by +4.2% and +3.5% in the plane and −1.4% along its normal", "values": {"work_of_separation_J_per_m2": 3.6, "shortest_distance_across_A": 2.17, "contact_potential_eV": -1.46}, "standard_errors": {}, "definitions": {"work_of_separation_J_per_m2": "The energy to part the interface into two relaxed slabs, with the film still strained.", "shortest_distance_across_A": "The shortest distance between an atom of the substrate and one of the film.", "contact_potential_eV": "The film's work function less the substrate's, on the bare faces that join."}, "search": ["the learned potential PET-MAD, with D3's dispersion, relaxed 32 placings of 2 pairs of endings, and has a work of separation of 3.77 J/m² for this one", "ZrB₁₂ ends, before relaxing and in one cell of its face, in B₆, B₃ at 1.4 Å, Zr at 2.1 Å, B₃ at 2.8 Å", "TiGe₂ ends, before relaxing and in one cell of its face, in Ge, Ti at 0.7 Å, Ge at 1.4 Å, Ge at 2.1 Å"], "other_endings": ["in the same DFT with ZrB₁₂ ending in B₃, Zr at 0.7 Å, B₃ at 1.4 Å, B₆ at 2.8 Å, which ranks 0.80 J/m² behind: contact potential −0.73 eV and work of separation 2.79 J/m²"], "bonding": "shortest distance across 2.17 Å (Ge–B, the film's atom first); contacts within 1.17 times their covalent radii and 0.7 Å of both atoms' shortest: Ge–B 25.4 per nm² at 2.17–2.35 Å, Ti–B 25.4 per nm² at 2.36–2.62 Å", "structure": {"cell_A": [[5.224, 0.0, 0.0], [-2.612, 4.524, 0.0], [0.0, 0.0, 38.4]], "symbols": "B B B Zr B B B B B B B B B B B B Zr B B B B B B B B B B B B Zr B B B B B B B B B Ge Ti Ge Ge Ti Ge Ge Ti Ge Ge Ti Ge Ge Ti Ge Ge Ti Ge", "substrate_atoms": 39, "positions_from_the_learned_potential_A": [[1.81, 1.98, 7.12], [2.62, 0.59, 7.12], [3.42, 1.98, 7.11], [5.22, 0.01, 7.91], [0.87, 2.52, 8.36], [-0.0, 4.02, 8.36], [-0.87, 2.52, 8.36], [3.45, 3.02, 9.82], [1.77, 3.02, 9.82], [4.34, 1.48, 9.82], [3.5, 0.02, 9.82], [0.88, 1.48, 9.82], [1.72, 0.02, 9.82], [-0.89, 3.53, 11.27], [-0.0, 1.99, 11.27], [0.89, 3.53, 11.27], [2.61, 1.51, 11.95], [-1.73, 4.01, 12.64], [-0.0, 1.02, 12.64], [1.73, 4.01, 12.64], [3.45, -0.0, 14.08], [1.77, -0.0, 14.08], [1.73, 2.99, 14.08], [0.89, 1.54, 14.08], [-1.73, 2.99, 14.08], [-0.89, 1.54, 14.08], [4.34, 0.52, 15.53], [2.61, 3.5, 15.52], [0.89, 0.5, 15.52], [0.01, 3.02, 16.26], [3.51, 0.99, 16.92], [2.6, 2.54, 16.89], [1.73, 0.98, 16.88], [0.88, 1.52, 18.35], [-0.86, 1.51, 18.44], [1.77, 0.01, 18.38], [-1.72, 3.0, 18.35], [3.49, 0.02, 18.45], [1.73, 3.02, 18.37], [2.17, 1.93, 31.29], [-1.76, 4.2, 30.6], [0.85, 4.19, 30.2], [-0.46, 1.93, 29.58], [2.15, 1.93, 28.62], [-1.77, 4.19, 27.92], [0.84, 4.2, 27.36], [-0.46, 1.93, 26.65], [2.15, 1.93, 25.91], [-1.77, 4.2, 25.17], [0.84, 4.19, 24.51], [-0.46, 1.91, 23.88], [2.14, 1.96, 23.09], [-1.86, 4.23, 22.32], [0.75, 4.32, 21.83], [-0.39, 2.12, 21.27], [2.42, 1.66, 20.17], [-2.5, 4.44, 19.8]], "relaxed_positions_A": [[1.81, 1.98, 7.12], [2.62, 0.59, 7.12], [3.42, 1.98, 7.11], [5.22, 0.01, 7.91], [0.87, 2.52, 8.36], [-0.0, 4.02, 8.36], [-0.87, 2.52, 8.36], [3.45, 3.02, 9.82], [1.77, 3.02, 9.82], [4.34, 1.48, 9.82], [3.5, 0.02, 9.82], [0.88, 1.48, 9.82], [1.72, 0.02, 9.82], [-0.89, 3.53, 11.27], [-0.0, 1.99, 11.27], [0.89, 3.53, 11.27], [2.61, 1.51, 11.95], [-1.73, 4.01, 12.64], [0.0, 1.02, 12.64], [1.73, 4.01, 12.64], [3.45, 0.0, 14.08], [1.77, 0.0, 14.08], [1.73, 2.99, 14.08], [0.89, 1.54, 14.08], [-1.73, 2.99, 14.08], [-0.89, 1.54, 14.08], [4.33, 0.52, 15.55], [2.6, 3.5, 15.52], [0.88, 0.51, 15.52], [0.02, 3.0, 16.27], [3.51, 0.99, 16.93], [2.61, 2.54, 16.88], [1.73, 0.99, 16.89], [0.9, 1.51, 18.38], [-0.85, 1.49, 18.48], [1.8, -0.0, 18.37], [-1.7, 2.98, 18.33], [3.51, 0.01, 18.47], [1.76, 3.01, 18.38], [2.19, 1.91, 31.41], [-1.74, 4.19, 30.73], [0.87, 4.17, 30.33], [-0.44, 1.91, 29.7], [2.17, 1.92, 28.75], [-1.75, 4.18, 28.05], [0.86, 4.18, 27.49], [-0.44, 1.92, 26.78], [2.17, 1.91, 26.04], [-1.75, 4.18, 25.3], [0.86, 4.21, 24.57], [-0.41, 1.92, 23.92], [2.2, 1.92, 23.13], [-1.83, 4.21, 22.4], [0.8, 4.3, 21.85], [-0.35, 2.14, 21.18], [2.44, 1.66, 20.19], [-2.43, 4.38, 19.82]], "largest_force_eV_per_A": 0.06}, "run_times": ["structure search with the learned potential PET-MAD and D3 (57 atoms): 192 s on 16 vCPUs (AMD EPYC).", "r²SCAN+rVV10 relaxation of a slab in our DFT code, 5 runs (18 to 57 atoms): 23 to 76 s each on 16 vCPUs (AMD EPYC).", "r²SCAN+rVV10 single point of a slab in our DFT code, 5 runs (18 to 57 atoms): 15 to 53 s each on 16 vCPUs (AMD EPYC)."]}